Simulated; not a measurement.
{"formula": "ThFe2SiC", "space_group": "Cmcm", "property": "magnetic ground state among collinear orders", "method": {"name": "r²SCAN", "program": "dft", "known_error": "On metals of V to Ni other than oxides and halides in our tests, it told rightly whether a magnet has a net moment or is an antiferromagnet in 82 of 96, made strong magnets' net moments 14% too large on average, and gave moments to 13 of 22 that have no magnetic order. Its competing phases and elements may have used one too. Put on one zero, their energies agreed within 0.13 meV per atom in nine of ten, but about one magnetic run in fifty ended in another state."}, "notes": ["The moments are spins alone, and a site's is that within a sphere whose radius is about 0.4 of its atom's shortest bond.", "The values with spin–orbit coupling rest on a further run, with no atom moved and the spins started along c. All the others leave it out.", "r²SCAN can give a metal moments that are too large, or that the real one lacks, and can choose the wrong order."], "caution": "Some of these results are doubtful; see the notes after them.", "structure": {"cell": {"a": 3.766, "b": 10.986, "c": 7.194}, "sites": [["Th", "4c", 0, 0.4533, 0.25], ["Fe", "8f", 0, 0.1679, 0.0557], ["Si", "4c", 0, 0.7306, 0.25], ["C", "4a", 0, 0, 0]], "relaxed_in": "r²SCAN", "starting_structure": "a calculated one from the Materials Project"}, "values": {"magnetic_order": "antiferromagnetic", "kind_of_order_is_decided_in_this_method": true, "net_moment_μB_per_formula_unit": 0.0, "site_moments_μB": {"Fe": [2.26, -2.26]}, "with_spin_orbit": {"sizes_of_spin_moments_μB": {"Fe": 2.26}}, "without_it_on_the_same_k_points": {"sizes_of_spin_moments_μB": {"Fe": 2.27}}, "list_of_orders": [{"order": "the ground state's order (spins opposed in none of the Fe–Fe pairs at 2.73 Å, all at 2.80 Å and all of the bridged Fe–Fe pairs at 3.78 Å)", "energy_meV_per_magnetic_atom": -190}, {"order": "spins opposed in none of the Fe–Fe pairs at 2.73 Å, none at 2.80 Å and all of the bridged Fe–Fe pairs at 3.78 Å", "energy_meV_per_magnetic_atom": -101}, {"order": "spins opposed in all of the Fe–Fe pairs at 2.73 Å, none at 2.80 Å and all of the bridged Fe–Fe pairs at 3.78 Å", "energy_meV_per_magnetic_atom": -28}, {"order": "parallel spins", "energy_meV_per_magnetic_atom": 0}]}, "ground_state": {"method": "r²SCAN", "program": "dft", "energy_above_hull_meV_per_atom": 0}, "notes_on_the_results": {"notes": ["By their coarse meshes of k-points, the list's energies can be several meV off.", "Spins are parallel out to 2.73 Å, and opposed in all of the Fe–Fe pairs at 2.80 Å and in 1/3 at 3.77 Å.", "This is the lowest state found from 26 collinear starts. The list's distances and energies, per Fe, are from rougher runs with fewer k-points, on one structure close to the final one. With the two compared states relaxed and with the full k-points, this state lies 151 meV per Fe below parallel spins. The list leaves out further states, from −22 up."]}}